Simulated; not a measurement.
{"formula": "K3NdAc2Te6", "space_group": "C2/m", "property": "refractive index and optical absorption", "method": {"name": "r²SCAN+rVV10 by independent particles, moved to HSE06's gap, without excitons, local fields, phonons or spin–orbit coupling", "program": "our DFT code", "known_error": "We have no test with 4f electrons held in the core, and in our tests on 54 other crystals with direct gaps over 1.2 eV, it missed the refractive index measured below the gap by 3% on average."}, "notes": ["If p, d or f levels of Te form a band edge, spin–orbit coupling mixes them, which can brighten a weak or forbidden transition, though not one that parity forbids, and can shrink the spread between polarisations. The 4f electrons of Nd are held in the core, so every transition from or to them is missing, and the real crystal can absorb light below these onsets.", "The onsets share the error of HSE06's gap. In our tests on six semiconductors with 4f electrons in the core, HSE06's gap was narrower than the measured one, mostly an edge of absorption, by 0.35 eV on average and by up to 0.6.", "Coordinates of k are in the reciprocal axes of the conventional cell.", "The remaining notes are on the crystal's structure and ground state.", "Nd is calculated as trivalent, with its 4f electrons held in the core, so their moment and levels are left out. Its PAW file is pslibrary's, regenerated with an added f projector that was set by agreement with VASP.", "The gap in r²SCAN+rVV10 is typically 20 to 30% too narrow, by our tests.", "With spin–orbit coupling a gap in r²SCAN+rVV10 is usually too narrow, so it needn't be nearer the real one than the gap without.", "The ground state's values with spin–orbit coupling are our DFT code's without it, plus the changes that VASP finds in r²SCAN, since our DFT code can't add it with our PAW files that hold 4f electrons in the core."], "caution": "Some of these results are doubtful; see the notes after them.", "values": {"refractive_index_at_long_wavelengths": 2.4, "electronic_permittivity": 5.75, "refractive_index_at_589_nm": 2.65, "refractive_index_at_589_nm_by_polarisation": {"at 34° from c": 2.5, "at 49° from a": 2.72, "along b": 2.72}, "birefringence_at_long_wavelengths": 0.138, "birefringence_at_589_nm": 0.227, "abbe_number": null, "onset_of_direct_absorption_at_1_per_μm_eV": 2.79, "onset_above_band_gap_eV": 0.51, "onset_of_direct_absorption_at_10_per_μm_eV": 2.91, "direct_absorption_at_589_nm_per_μm": 0, "efficiency_of_an_ideal_solar_cell_0.5_μm_thick_by_direct_absorption_percent": 7.5}, "structure": {"cell": {"a": 21.217, "b": 4.741, "c": 9.793, "beta": 105.79}, "sites": [["K", "2a", 0, 0, 0], ["K", "4i", 0.332, 0, 0.6657], ["Nd", "2c", 0, 0, 0.5], ["Ac", "4i", 0.3354, 0, 0.1698], ["Te", "4i", 0.1569, 0, 0.5894], ["Te", "4i", 0.1716, 0, 0.0724], ["Te", "4i", 0.4975, 0, 0.2752]], "relaxed_in": "r²SCAN+rVV10", "starting_structure": "a calculated one from the Alexandria database"}, "ground_state": {"method": "r²SCAN+rVV10", "program": "our DFT code", "energy_above_hull_meV_per_atom": 5, "magnetic_order_without_4f_moments": "none"}, "notes_on_the_results": {"notes": ["Every transition is moved up by 0.37 eV, which makes the least direct gap 2.41 eV, as in HSE06. The band gap in HSE06 is 2.28 eV, and without phonons nothing is absorbed between the two.", "The transition across r²SCAN+rVV10's least direct gap, at a point near k = (0.33, 0, 0), is weak: its Kane energy 2|p|²/m is 0.08 eV, as a mean over polarisations. The first transition at that point whose mean Kane energy is 1 eV or more lies 0.50 eV higher.", "Direct absorption that is under 1 per μm, but can still matter in a thick piece, begins at the least direct gap of 2.41 eV.", "Some polarisation reaches 1 per μm at 2.77 eV, and at 2.88 eV all of them do, a spread of 0.11 eV. The first polarisation lies along b and the last at 36° from a, 90° apart.", "Up to 9 eV, the mean ε₂, smoothed by 0.1 eV, has peaks of 7.7 at 3.4 eV and 9.6 at 5.7 eV.", "The mean index rises by 0.2958 from 656 to 486 nm, for an Abbe number of 5.6, which doesn't count, since the crystal absorbs at or near those wavelengths.", "Sunlight (AM1.5G) offers 9.3 mA/cm² above the band gap of 2.28 eV, of which a film 500 nm thick on a mirror, with no reflection at its front, absorbs 4.1 by direct transitions. With only the radiative loss of a perfect absorber with that gap, a film's efficiency would be 7.5%.", "Spin–orbit coupling, which is left out, narrows the least direct gap by an estimated 0.28 eV, and may move the onsets by as much.", "The remaining notes are on the crystal's structure and ground state.", "The ground state's band edges weren't searched for again with spin–orbit coupling, so its gap with that may be too wide."]}, "run_times": {"this_property": ["Our DFT code, HSE06 single point with band energies (12 atoms, 15 k-points, bands at 8 k-points): 4.2 min on 32 vCPUs (Intel Xeon).", "Our DFT code, r²SCAN+rVV10 single point with independent-particle optics, 2 runs (12 atoms, 36 k-points): 97 s (1 k-point for the optics, 56 empty bands) and 33 min (109 empty bands, k·p interpolation between the k-points) on 4 vCPUs (Intel Xeon).", "Together these used 4.5 vCPU-hours."]}}